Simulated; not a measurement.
{"formula": "Ba2EuAlO5", "space_group": "P2_1", "property": "band gap", "method": {"name": "HSE06, without phonons or spin–orbit coupling", "program": "dft", "known_error": "We have no test on trivalent europium, whose empty 4f level may set the gap, and in our tests on three chalcogenides of divalent europium, whose gaps start from 4f levels, HSE06 was 1 to 1.5 eV narrower than the measured gap."}, "notes": ["HSE06 with spin–orbit coupling isn't set up here for magnets.", "Spin–orbit coupling, which is left out, splits a partly filled f shell, and may change this gap markedly.", "Coordinates of k are in the reciprocal axes of the conventional cell.", "The remaining notes are on the crystal's structure and ground state.", "r²SCAN puts Eu's filled 4f levels too high, which narrows the gap of a compound of divalent Eu or closes it, and its volume can be 5% too small. It also binds trivalent Eu too weakly, by about 0.6 eV for each Eu atom beyond its usual error, in our test against measurement.", "r²SCAN can choose the wrong magnetic order, or give one to a crystal that really has none."], "caution": "The crystal's structure or ground state is in some doubt; see the notes after the results.", "values": {"band_gap_eV": 3.57, "gap_type": "direct", "valence_top_at": "Γ", "conduction_bottom_at": "Γ", "least_direct_gap_eV": 3.57, "band_gap_with_spin_orbit_eV": null}, "structure": {"cell": {"a": 7.279, "b": 6.063, "c": 7.483, "beta": 117.06}, "sites": [["Ba", "2a", 0.1267, 0.0003, 0.3912], ["Ba", "2a", 0.3239, 0.5, 0.1365], ["Eu", "2a", 0.3984, 0.5007, 0.6529], ["Al", "2a", 0.1655, 0.9962, 0.8409], ["O", "2a", 0.0982, 0.5064, 0.3358], ["O", "2a", 0.2269, 0.0083, 0.0968], ["O", "2a", 0.2582, 0.7466, 0.7884], ["O", "2a", 0.2804, 0.2215, 0.7783], ["O", "2a", 0.4949, 0.7638, 0.5055]], "relaxed_in": "r²SCAN", "starting_structure": "a guess, made by putting other elements into another crystal's structure, and relaxing or resizing it with learned potentials"}, "ground_state": {"method": "r²SCAN", "program": "dft", "energy_above_hull_meV_per_atom": 0, "band_gap_eV": 0.3, "magnetic_order": "ferromagnetic", "kind_of_order_is_decided_in_this_method": false}, "notes_on_the_results": {"notes": ["Both edges belong to the majority spin.", "The conduction bands are as low at the zone-boundary point k = (0.5, 0, −0.5), to within 0.01 eV.", "The remaining notes are on the crystal's structure and ground state.", "Its Eu has a moment of about 6 μB, which marks it as trivalent, or nearly so. The real trivalent ion has no moment in its ground state, since its orbital moment, which is left out here, cancels its spin. r²SCAN also puts its one empty majority-spin 4f level at or just above the Fermi level, which closes any real gap or makes it far too narrow.", "The magnetic order is undecided, since the lowest states are too close to rank with confidence."]}, "run_times": {"this_property": ["HSE06 single point with band energies (18 atoms, 30 k-points, bands at 6 k-points, spin-polarised): 1.8 min on 16 vCPUs (Intel Xeon)."]}}